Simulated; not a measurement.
{"formula": "V3W2O12", "space_group": "Pbcn", "property": "Bader charges", "method": {"name": "r²SCAN+U (U = 1 eV on V and 3 eV on W), with Bader's analysis of the density", "program": "our DFT code", "known_error": "In our tests on over 100 crystals, our DFT code's and VASP's mean charges of an element differed by 0.01 e in the median, and by about 0.3 e at most, in perchlorates, where our DFT code's match a calculation with all the electrons."}, "notes": ["Sites are numbered by element in the order of the structure's list, and are given only where an element's atoms differ by 0.05 e or more.", "A Bader charge is not an oxidation state: in a salt it's usually smaller, and in an alloy it also counts how the atoms share the space.", "Our own script averages the atoms' charges, and gives any maximum of the density on a bond between two like atoms of a non-metal or metalloid to those atoms.", "Electrons between the atoms, as in an electride, count as an atom's unless the density has a maximum there.", "The values leave out spin–orbit coupling.", "The remaining notes are on the crystal's structure and ground state.", "The magnetic orders were compared without spin–orbit coupling, which is strong on W, and can change which is lowest.", "r²SCAN+U can choose the wrong magnetic order, or give one to a crystal that really has none.", "A U can give moments to a compound with one d electron that really has none, as it does the metal SrVO₃, and VO₂, whose ions really pair."], "caution": "The crystal's structure or ground state is in some doubt; see the notes after the results.", "structure": {"cell": {"a": 12.837, "b": 9.159, "c": 9.223}, "sites": [["V", "4c", 0, 0.0274, 0.25], ["V", "8d", 0.1426, 0.3898, 0.6121], ["W", "8d", 0.1187, 0.2508, 0.9689], ["O", "8d", 0.0242, 0.3167, 0.561], ["O", "8d", 0.0692, 0.1373, 0.1325], ["O", "8d", 0.0846, 0.0816, 0.846], ["O", "8d", 0.1401, 0.421, 0.0828], ["O", "8d", 0.1615, 0.3499, 0.7955], ["O", "8d", 0.2449, 0.3161, 0.5077]], "relaxed_in": "r²SCAN+U (U = 1 eV on V and 3 eV on W)", "starting_structure": "a calculated one from the Alexandria database"}, "values": {"mean_charges_e": {"V": 2.25, "W": 3.09, "O": -1.08}, "charges_of_unlike_sites_e": {"V1": 2.29, "V2": 2.23}, "mean_basin_volumes_Å3": {"V": 8.3, "W": 9.2, "O": 17.1}}, "ground_state": {"method": "r²SCAN+U", "program": "our DFT code", "energy_above_hull_meV_per_atom": 85, "magnetic_order": "ferromagnetic"}, "notes_on_the_results": {"notes": ["The basins leave out 8% of the cell, where the density is under 0.001 electrons per bohr³.", "The remaining notes are on the crystal's structure and ground state.", "The crystal's relaxation began in space group P2_1/c with 68 atoms in the primitive cell, and ended within 0.03 Å of the higher symmetry of space group Pbcn.", "The crystal comes out as a metal with its U, which suits insulators: a U favours moments, and an order of charges or orbitals that would open a gap can be missed."]}, "run_times": {"this_property": ["Our DFT code, r²SCAN+U single point with Bader charges (68 atoms, 100 k-points, spin-polarised): 5.7 min on 32 vCPUs (AMD EPYC)."]}}